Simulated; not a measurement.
{"formula": "RbEuPO4", "space_group": "Pnma", "property": "band gap and magnetic moments under pressure", "method": {"name": "r²SCAN, from cells of slightly less and more volume with the shape and atoms relaxed, at 0 K", "program": "dft", "known_error": "In our tests of r²SCAN on nine mostly stiff crystals without moments, the gap's dE/d ln V was on average 1.0 eV from the measured one and its dE/dP 7 meV per GPa, though a soft crystal's error per GPa can be many times that, and those tests say nothing of a magnet's slopes."}, "notes": ["The remaining notes are on the crystal's structure and ground state.", "r²SCAN can make the volume of a compound of divalent Eu 5% too small.", "r²SCAN puts europium's filled 4f states too high, so the real gap may be much wider than r²SCAN's.", "r²SCAN can choose the wrong magnetic order, or give one to a crystal that really has none."], "caution": "Some of these results are doubtful; see the notes after them.", "structure": {"cell": {"a": 7.511, "b": 5.595, "c": 9.776}, "sites": [["Rb", "4c", 0.1483, 0.25, 0.0852], ["Eu", "4c", 0.0019, 0.25, 0.693], ["P", "4c", 0.2217, 0.25, 0.4151], ["O", "4c", 0.0168, 0.25, 0.4235], ["O", "4c", 0.2981, 0.25, 0.5628], ["O", "8d", 0.2161, 0.5226, 0.8383]], "relaxed_in": "r²SCAN", "starting_structure": "a calculated one from the Materials Project"}, "values": {"gap_slope_with_pressure_meV_per_GPa": null, "gap_slope_with_log_volume_eV": null, "least_direct_gap_slope_with_log_volume_eV": null, "log_moment_slope_with_log_volume": 0.01, "hydrostatic_bulk_modulus_GPa": 62.0}, "ground_state": {"method": "r²SCAN", "program": "dft", "energy_above_hull_meV_per_atom": 0, "band_gap_eV": 1.41, "magnetic_order": "ferromagnetic", "kind_of_order_is_decided_in_this_method": false}, "notes_on_the_results": {"notes": ["With 2% less and more volume (steps of 0.02 in ln V), and the shape and atoms relaxed, in the same magnetic order, the pressure changes by +1.36 and −1.12 GPa, which is a bulk modulus of 62.0 GPa. Each 1% of volume changes a by 0.33%, b by 0.21% and c by 0.46%.", "The r²SCAN gap changes by +24 meV when squeezed and by −35 meV when stretched. Those make no single slope. The squeezed side alone gives a dE/d ln V of −1.22 eV and the stretched side −1.76, and neither counts as a result.", "The least direct gap changes by +24 meV when squeezed and by −35 meV when stretched. Those make no single slope. The squeezed side alone gives a dE/d ln V of −1.22 eV and the stretched side −1.76, and neither counts as a result.", "The integral of the spin density's size, which is 1.01 μB per atom, changes by −0.02% when squeezed and by +0.02% when stretched, so d ln m/d ln V is 0.01. The net moment doesn't change.", "The remaining notes are on the crystal's structure and ground state.", "The magnetic order is undecided, since the lowest states are too close to rank with confidence.", "The gap depends on the order: in r²SCAN and on the same k-points, another state, with opposed spins and no net moment, has a gap that is 0.18 eV wider."]}, "run_times": {"this_property": ["r²SCAN relaxation in a fixed cell, 8 runs (28 atoms, 96 k-points, spin-polarised): from 32 s (2 steps) to 73 s (5 steps) on 16 vCPUs (AMD EPYC), summing to 6.7 min.", "r²SCAN single point with band energies, 3 runs (28 atoms, 96 k-points, spin-polarised): from 30 s to 36 s (both of those: bands at 52 k-points) on 16 vCPUs (AMD EPYC), summing to 1.7 min.", "Together these used 2.2 vCPU-hours."]}}